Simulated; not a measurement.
{"formula": "Ba4MgSi2N6", "space_group": "Fddd", "property": "infrared spectrum", "method": {"name": "r²SCAN, from the harmonic vibrations at Γ and the Born charges", "program": "dft", "known_error": "In our tests of r²SCAN on 200 measured infrared and Raman lines of 41 crystals, half of the frequencies were within 1.6% and nine in ten within 7%, soft ones worst, but no intensity was compared with a measurement."}, "notes": ["By symmetry, the optical modes are 7Ag + 10B1g + 11B2g + 11B3g, seen in Raman spectra alone; 9B1u + 10B2u + 10B3u, seen in infrared spectra alone; and 7Au, seen in neither.", "Only a few kinds of bond are examined in naming a mode's motion, so it may also stretch others.", "The lines are at their harmonic, transverse frequencies. Stability away from Γ wasn't calculated. Intensities are areas, averaged over directions and for a mole of the formula as it's written. A relative one has the largest as 100, and is null where symmetry forbids the line. Brackets give the direction of the field that is absorbed. Only the main shares of the kinetic energy are given.", "The remaining notes are on the crystal's structure and ground state.", "The gap in r²SCAN is typically 20 to 30% too narrow, by our tests."], "structure": {"origin_choice": 2, "cell": {"a": 7.89, "b": 11.363, "c": 20.414}, "sites": [["Ba", "16g", 0.125, 0.125, 0.2938], ["Ba", "16g", 0.125, 0.125, 0.4749], ["Mg", "8a", 0.125, 0.125, 0.125], ["Si", "16e", 0.4671, 0.125, 0.125], ["N", "16f", 0.125, 0.5099, 0.125], ["N", "32h", 0.0855, 0.3705, 0.4431]], "relaxed_in": "r²SCAN", "starting_structure": "a calculated one from the Materials Project"}, "values": {"infrared_active_lines": 29, "strongest_line_cm-1": 808, "its_intensity_km_per_mol": 2916, "total_intensity_km_per_mol": 13871, "highest_polar_longitudinal_frequency_cm-1": 885, "lines": [{"frequency_cm-1": 42, "symmetry": "B2u (∥ b)", "relative_intensity": 0, "raman_active": false, "kinetic_energy": "Ba 99%"}, {"frequency_cm-1": 43, "symmetry": "B3u (∥ a)", "relative_intensity": 1, "raman_active": false, "kinetic_energy": "Ba 87%"}, {"frequency_cm-1": 55, "symmetry": "B3g", "relative_intensity": null, "raman_active": true, "kinetic_energy": "Ba 75%, N 17%"}, {"frequency_cm-1": 68, "symmetry": "B2u (∥ b)", "relative_intensity": 0, "raman_active": false, "kinetic_energy": "Ba 98%"}, {"frequency_cm-1": 68, "symmetry": "B2g", "relative_intensity": null, "raman_active": true, "kinetic_energy": "Ba 99%"}, {"frequency_cm-1": 76, "symmetry": "B3u (∥ a)", "relative_intensity": 0, "raman_active": false, "kinetic_energy": "Ba 99%"}, {"frequency_cm-1": 78, "symmetry": "B1g", "relative_intensity": null, "raman_active": true, "kinetic_energy": "Ba 96%"}, {"frequency_cm-1": 80, "symmetry": "B3g", "relative_intensity": null, "raman_active": true, "kinetic_energy": "Ba 95%"}, {"frequency_cm-1": 83, "symmetry": "B2g", "relative_intensity": null, "raman_active": true, "kinetic_energy": "Ba 99%"}, {"frequency_cm-1": 83, "symmetry": "Ag", "relative_intensity": null, "raman_active": true, "kinetic_energy": "Ba 100%"}, {"frequency_cm-1": 86, "symmetry": "Au", "relative_intensity": null, "raman_active": false, "kinetic_energy": "Ba 100%"}, {"frequency_cm-1": 97, "symmetry": "B2g", "relative_intensity": null, "raman_active": true, "kinetic_energy": "Ba 56%, N 21%"}, {"frequency_cm-1": 100, "symmetry": "B3g", "relative_intensity": null, "raman_active": true, "kinetic_energy": "Ba 72%, N 28%"}, {"frequency_cm-1": 101, "symmetry": "B3u (∥ a)", "relative_intensity": 6, "raman_active": false, "kinetic_energy": "N 47%, Ba 43%"}, {"frequency_cm-1": 103, "symmetry": "B1u (∥ c)", "relative_intensity": 3, "raman_active": false, "kinetic_energy": "Ba 91%"}, {"frequency_cm-1": 111, "symmetry": "B1g", "relative_intensity": null, "raman_active": true, "kinetic_energy": "Ba 96%"}, {"frequency_cm-1": 123, "symmetry": "B2g", "relative_intensity": null, "raman_active": true, "kinetic_energy": "Ba 93%"}, {"frequency_cm-1": 123, "symmetry": "B3u (∥ a)", "relative_intensity": 18, "raman_active": false, "kinetic_energy": "Ba 41%, N 32%, Si 17%"}, {"frequency_cm-1": 125, "symmetry": "Ag", "relative_intensity": null, "raman_active": true, "kinetic_energy": "Ba 100%"}, {"frequency_cm-1": 126, "symmetry": "B2u (∥ b)", "relative_intensity": 1, "raman_active": false, "kinetic_energy": "Ba 91%"}, {"frequency_cm-1": 126, "symmetry": "B3g", "relative_intensity": null, "raman_active": true, "kinetic_energy": "Ba 91%"}, {"frequency_cm-1": 134, "symmetry": "B3g", "relative_intensity": null, "raman_active": true, "kinetic_energy": "N 33%, Ba 27%, Si 26%", "motion": "shifts Si₂N₆ groups"}, {"frequency_cm-1": 142, "symmetry": "Au", "relative_intensity": null, "raman_active": false, "kinetic_energy": "Ba 99%"}, {"frequency_cm-1": 152, "symmetry": "B3u (∥ a)", "relative_intensity": 0, "raman_active": false, "kinetic_energy": "Ba 51%, N 47%"}, {"frequency_cm-1": 152, "symmetry": "B2u (∥ b)", "relative_intensity": 34, "raman_active": false, "kinetic_energy": "N 41%, Ba 28%, Si 19%", "motion": "shifts Si₂N₆ groups"}, {"frequency_cm-1": 156, "symmetry": "B1u (∥ c)", "relative_intensity": 40, "raman_active": false, "kinetic_energy": "N 55%, Ba 25%, Si 20%", "motion": "shifts Si₂N₆ groups"}, {"frequency_cm-1": 159, "symmetry": "B2g", "relative_intensity": null, "raman_active": true, "kinetic_energy": "Ba 46%, N 32%"}, {"frequency_cm-1": 160, "symmetry": "B3g", "relative_intensity": null, "raman_active": true, "kinetic_energy": "N 61%, Ba 38%", "motion": "turns Si₂N₆ groups"}, {"frequency_cm-1": 204, "symmetry": "B1g", "relative_intensity": null, "raman_active": true, "kinetic_energy": "N 64%, Si 26%", "motion": "turns Si₂N₆ groups"}, {"frequency_cm-1": 212, "symmetry": "B1u (∥ c)", "relative_intensity": 0, "raman_active": false, "kinetic_energy": "N 72%, Si 27%", "motion": "turns Si₂N₆ groups"}, {"frequency_cm-1": 220, "symmetry": "B1g", "relative_intensity": null, "raman_active": true, "kinetic_energy": "N 74%, Si 25%"}, {"frequency_cm-1": 228, "symmetry": "B2g", "relative_intensity": null, "raman_active": true, "kinetic_energy": "N 73%, Si 21%", "motion": "turns Si₂N₆ groups"}, {"frequency_cm-1": 228, "symmetry": "B2u (∥ b)", "relative_intensity": 0, "raman_active": false, "kinetic_energy": "N 74%, Si 21%", "motion": "turns Si₂N₆ groups"}, {"frequency_cm-1": 248, "symmetry": "B2g", "relative_intensity": null, "raman_active": true, "kinetic_energy": "Mg 72%, N 15%"}, {"frequency_cm-1": 248, "symmetry": "B2u (∥ b)", "relative_intensity": 6, "raman_active": false, "kinetic_energy": "Mg 74%"}, {"frequency_cm-1": 253, "symmetry": "B1g", "relative_intensity": null, "raman_active": true, "kinetic_energy": "N 48%, Mg 42%"}, {"frequency_cm-1": 269, "symmetry": "B1u (∥ c)", "relative_intensity": 0, "raman_active": false, "kinetic_energy": "Mg 59%, N 36%"}, {"frequency_cm-1": 290, "symmetry": "Ag", "relative_intensity": null, "raman_active": true, "kinetic_energy": "N 100%", "motion": "bends Si₂N₆ groups"}, {"frequency_cm-1": 293, "symmetry": "Au", "relative_intensity": null, "raman_active": false, "kinetic_energy": "N 100%", "motion": "bends Si₂N₆ groups"}, {"frequency_cm-1": 316, "symmetry": "B3u (∥ a)", "relative_intensity": 0, "raman_active": false, "kinetic_energy": "N 99%", "motion": "bends Si₂N₆ groups"}, {"frequency_cm-1": 321, "symmetry": "B3g", "relative_intensity": null, "raman_active": true, "kinetic_energy": "N 99%", "motion": "bends Si₂N₆ groups"}, {"frequency_cm-1": 350, "symmetry": "B1g", "relative_intensity": null, "raman_active": true, "kinetic_energy": "Mg 43%, N 37%, Si 20%", "motion": "stretches Mg–N"}, {"frequency_cm-1": 351, "symmetry": "B1u (∥ c)", "relative_intensity": 12, "raman_active": false, "kinetic_energy": "N 57%, Mg 34%", "motion": "stretches Mg–N"}, {"frequency_cm-1": 397, "symmetry": "B3u (∥ a)", "relative_intensity": 31, "raman_active": false, "kinetic_energy": "Mg 80%", "motion": "stretches Mg–N"}, {"frequency_cm-1": 400, "symmetry": "B3g", "relative_intensity": null, "raman_active": true, "kinetic_energy": "Mg 78%, N 15%", "motion": "stretches Mg–N"}, {"frequency_cm-1": 401, "symmetry": "B2u (∥ b)", "relative_intensity": 8, "raman_active": false, "kinetic_energy": "N 85%", "motion": "bends Si₂N₆ groups"}, {"frequency_cm-1": 405, "symmetry": "B2g", "relative_intensity": null, "raman_active": true, "kinetic_energy": "N 84%", "motion": "bends Si₂N₆ groups"}, {"frequency_cm-1": 425, "symmetry": "B2g", "relative_intensity": null, "raman_active": true, "kinetic_energy": "N 62%, Si 37%", "motion": "bends Si₂N₆ groups"}, {"frequency_cm-1": 427, "symmetry": "B2u (∥ b)", "relative_intensity": 0, "raman_active": false, "kinetic_energy": "N 62%, Si 37%", "motion": "bends Si₂N₆ groups"}, {"frequency_cm-1": 444, "symmetry": "Au", "relative_intensity": null, "raman_active": false, "kinetic_energy": "N 68%, Si 32%", "motion": "bends Si₂N₆ groups"}, {"frequency_cm-1": 445, "symmetry": "Ag", "relative_intensity": null, "raman_active": true, "kinetic_energy": "N 67%, Si 33%", "motion": "bends Si₂N₆ groups"}, {"frequency_cm-1": 453, "symmetry": "B1u (∥ c)", "relative_intensity": 0, "raman_active": false, "kinetic_energy": "Si 62%, N 38%", "motion": "bends Si₂N₆ groups"}, {"frequency_cm-1": 456, "symmetry": "B1g", "relative_intensity": null, "raman_active": true, "kinetic_energy": "Si 64%, N 36%", "motion": "bends Si₂N₆ groups"}, {"frequency_cm-1": 486, "symmetry": "B3g", "relative_intensity": null, "raman_active": true, "kinetic_energy": "N 85%", "motion": "bends Si₂N₆ groups"}, {"frequency_cm-1": 488, "symmetry": "B3u (∥ a)", "relative_intensity": 38, "raman_active": false, "kinetic_energy": "N 85%", "motion": "bends Si₂N₆ groups"}, {"frequency_cm-1": 524, "symmetry": "B1u (∥ c)", "relative_intensity": 11, "raman_active": false, "kinetic_energy": "N 69%, Si 28%", "motion": "bends Si₂N₆ groups"}, {"frequency_cm-1": 536, "symmetry": "B1g", "relative_intensity": null, "raman_active": true, "kinetic_energy": "N 85%", "motion": "bends Si₂N₆ groups"}, {"frequency_cm-1": 595, "symmetry": "Ag", "relative_intensity": null, "raman_active": true, "kinetic_energy": "N 71%, Si 29%", "motion": "bends Si₂N₆ groups"}, {"frequency_cm-1": 596, "symmetry": "Au", "relative_intensity": null, "raman_active": false, "kinetic_energy": "N 67%, Si 33%", "motion": "bends Si₂N₆ groups"}, {"frequency_cm-1": 603, "symmetry": "B1u (∥ c)", "relative_intensity": 0, "raman_active": false, "kinetic_energy": "N 92%", "motion": "stretches Si–N antisymmetrically"}, {"frequency_cm-1": 604, "symmetry": "B1g", "relative_intensity": null, "raman_active": true, "kinetic_energy": "N 91%", "motion": "stretches Si–N antisymmetrically"}, {"frequency_cm-1": 683, "symmetry": "B3u (∥ a)", "relative_intensity": 64, "raman_active": false, "kinetic_energy": "N 62%, Si 36%", "motion": "stretches Si–N"}, {"frequency_cm-1": 685, "symmetry": "B3g", "relative_intensity": null, "raman_active": true, "kinetic_energy": "N 64%, Si 34%", "motion": "stretches Si–N"}, {"frequency_cm-1": 689, "symmetry": "B2u (∥ b)", "relative_intensity": 49, "raman_active": false, "kinetic_energy": "Si 52%, N 48%", "motion": "stretches Si–N"}, {"frequency_cm-1": 689, "symmetry": "B2g", "relative_intensity": null, "raman_active": true, "kinetic_energy": "Si 52%, N 47%", "motion": "stretches Si–N"}, {"frequency_cm-1": 721, "symmetry": "Ag", "relative_intensity": null, "raman_active": true, "kinetic_energy": "N 92%", "motion": "stretches Si–N symmetrically"}, {"frequency_cm-1": 723, "symmetry": "Au", "relative_intensity": null, "raman_active": false, "kinetic_energy": "N 95%", "motion": "stretches Si–N symmetrically"}, {"frequency_cm-1": 762, "symmetry": "B2u (∥ b)", "relative_intensity": 0, "raman_active": false, "kinetic_energy": "N 61%, Si 39%", "motion": "stretches Si–N antisymmetrically"}, {"frequency_cm-1": 763, "symmetry": "B2g", "relative_intensity": null, "raman_active": true, "kinetic_energy": "N 61%, Si 39%", "motion": "stretches Si–N antisymmetrically"}, {"frequency_cm-1": 771, "symmetry": "B3u (∥ a)", "relative_intensity": 47, "raman_active": false, "kinetic_energy": "N 90%", "motion": "stretches Si–N symmetrically"}, {"frequency_cm-1": 772, "symmetry": "B3g", "relative_intensity": null, "raman_active": true, "kinetic_energy": "N 89%", "motion": "stretches Si–N symmetrically"}, {"frequency_cm-1": 808, "symmetry": "B1u (∥ c)", "relative_intensity": 100, "raman_active": false, "kinetic_energy": "N 62%, Si 38%", "motion": "stretches Si–N antisymmetrically"}, {"frequency_cm-1": 836, "symmetry": "Ag", "relative_intensity": null, "raman_active": true, "kinetic_energy": "N 70%, Si 30%", "motion": "stretches Si–N symmetrically"}, {"frequency_cm-1": 858, "symmetry": "Au", "relative_intensity": null, "raman_active": false, "kinetic_energy": "N 70%, Si 30%", "motion": "stretches Si–N symmetrically"}, {"frequency_cm-1": 863, "symmetry": "B1g", "relative_intensity": null, "raman_active": true, "kinetic_energy": "N 62%, Si 37%", "motion": "stretches Si–N antisymmetrically"}]}, "ground_state": {"method": "r²SCAN", "program": "dft", "energy_above_hull_meV_per_atom": 0, "magnetic_order": "none"}, "notes_on_the_results": {"notes": ["The Born charges, as means over directions and each element's atoms, are 2.76 for Ba, 1.67 for Mg, 2.48 for Si and −2.94 for N. A line's dipole needn't follow from the mean Born charges, since their principal values run from 0.73 to 2.45 for Mg, from 1.39 to 3.44 for Si and from −4.00 to −2.23 for N."]}, "run_times": {"this_property": ["r²SCAN DFPT Γ-point phonons, permittivity and Born charges with their ground state (26 atoms, 45 k-points, further k-points of its own for the field's response): 74 s on 16 vCPUs (AMD EPYC)."]}}